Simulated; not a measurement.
{"formula": "Ca4PdGa3", "space_group": "Pmm2", "property": "relaxed structure and formation energy", "method": {"name": "r²SCAN", "program": "dft", "known_error": "On alloys and other crystals with few anions or none in our tests, it missed measured formation enthalpies by 0.05 eV per atom and volumes by 1.5% on average. Its competing phases and elements may have used any of our builds. Put on one zero, their energies agreed within 0.13 meV per atom in nine of ten, but about one magnetic run in fifty ended in another state."}, "notes": ["A learned potential took the relaxation's first steps, and DFT finished it. No distortion of lower symmetry was looked for, except any that an order of spins or orbitals brings, so the crystal may be unstable against one.", "The hull is built from a list of measured and predicted phases of these elements, in the same method. Most of those were relaxed by a learned potential and then loosely by DFT, which in a few left the potential's cell as it was.", "In our tests the cohesive energies of 22 transition metals missed by 0.4 eV per atom on average, and a compound carries its elements' errors in proportion.", "The states at the Fermi level are averaged over about 0.1 eV.", "A label such as Ca1 counts that element's sites, in the structure's order.", "The formation energy is relative to fcc Ca, fcc Pd (ferromagnetic in r²SCAN, unlike the real metal; the moments lower that metal by about 10 meV per Pd atom) and α-Ga.", "Our list of phases has no other structure of this formula, so none was compared."], "values": {"formation_energy_eV_per_atom": -0.58, "energy_above_hull_meV_per_atom": 26, "cohesive_energy_eV_per_atom": 3.2, "band_gap_eV": 0.0, "states_at_fermi_level_per_eV_per_atom": 0.51, "unenhanced_sommerfeld_coefficient_mJ_per_K2_per_mol_of_atoms": 1.2, "density_g_per_cm3": 3.86, "volume_Å3_per_atom": 25.59, "magnetic_order": "none", "dimensions_of_bonding": 3, "is_polar": true, "nearest_neighbours_Å": {"Pd–Ga": 2.52, "Ga–Ga": 2.65, "Ca–Pd": 3.05, "Ca–Ga": 3.09}, "neighbours": {"Ca1": "6 Ga (4 at 3.15 and 2 at 3.20 Å), 1 Pd at 3.30 Å and 6 Ca (4 at 3.83 and 2 at 3.91 Å)", "Ca2": "7 Ga (4 at 3.14, 2 at 3.18 and 1 at 3.32 Å) and 6 Ca (4 at 3.88 and 2 at 3.91 Å)", "Ca3": "2 Pd at 3.05 Å, 5 Ga (4 at 3.16 and 1 at 3.27 Å) and 6 Ca (2 at 3.83 and 4 at 3.88 Å)", "Ca4": "3 Ga (2 at 3.09 and 1 at 3.21 Å), 4 Pd at 3.18 Å and 6 Ca at 3.83 Å", "Pd": "2 Ga at 2.52 Å (118° apart) and 7 Ca (2 at 3.05, 4 at 3.18 and 1 at 3.30 Å)", "Ga1": "2 Pd at 2.52 Å (118° apart) and 7 Ca (2 at 3.09, 4 at 3.16 and 1 at 3.32 Å)", "Ga2 and Ga3": "2 Ga at 2.65 Å (110° apart) and 7 Ca at 3.14 to 3.27 Å"}, "lowest_mixture_of_other_formulas": [{"formula": "Ca8Ga7", "space_group": "P2_13", "share_of_atoms": 0.495, "formation_energy_eV_per_atom": -0.519, "structure_is_by_analogy": true}, {"formula": "Ca3Pd2Ga2", "space_group": "Pbcm", "share_of_atoms": 0.438, "formation_energy_eV_per_atom": -0.744, "structure_is_from": "the Materials Project"}, {"formula": "Ca28Ga11", "space_group": "Imm2", "share_of_atoms": 0.068, "formation_energy_eV_per_atom": -0.362, "structure_is_from": "the Materials Project"}], "energy_above_that_mixture_meV_per_atom": 26}, "structure": {"cell": {"a": 4.231, "b": 4.333, "c": 11.168}, "sites": [["Ca", "1a", 0, 0, 0], ["Ca", "1b", 0, 0.5, 0.2911], ["Ca", "1c", 0.5, 0, 0.5081], ["Ca", "1d", 0.5, 0.5, 0.7905], ["Pd", "1a", 0, 0, 0.7046], ["Ga", "1b", 0, 0.5, 0.5888], ["Ga", "1c", 0.5, 0, 0.2153], ["Ga", "1d", 0.5, 0.5, 0.0783]], "relaxed_in": "r²SCAN", "before_relaxation": {"source": "a calculated one from the Alexandria database", "space_group": "Pmm2", "cell": {"a": 4.198, "b": 4.382, "c": 11.251}, "sites": [["Ca", "1a", 0, 0, 0], ["Ca", "1b", 0, 0.5, 0.2942], ["Ca", "1c", 0.5, 0, 0.5089], ["Ca", "1d", 0.5, 0.5, 0.7922], ["Pd", "1a", 0, 0, 0.7088], ["Ga", "1b", 0, 0.5, 0.5877], ["Ga", "1c", 0.5, 0, 0.2173], ["Ga", "1d", 0.5, 0.5, 0.0795]]}}, "notes_on_the_results": {"notes": ["The relaxed crystal is itself among the listed phases, one from Alexandria.", "No moments survive from a start with parallel spins."]}, "run_times": {"relaxation_and_ground_state": ["The learned potential PET-MAD, first guess at the structure, which DFT may not use (8 atoms): 15 s on 4 vCPUs (Intel Xeon).", "r²SCAN single point, 4 runs (8 atoms): from 11 s (168 k-points, light settings) to 26 s (50 k-points, spin-polarised) on 4 vCPUs (AMD EPYC), summing to 84 s.", "r²SCAN relaxation, 2 runs (8 atoms): 17 s (432 k-points, 5 steps) and 25 s (196 k-points, 9 steps) on 16 vCPUs (AMD EPYC).", "r²SCAN single point with band energies (8 atoms, 240 k-points, bands at 207 k-points): 14 s on 16 vCPUs (AMD EPYC).", "Together these used 22 vCPU-minutes."]}}